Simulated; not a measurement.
{"formula": "Hf2AlGe4", "space_group": "P-4m2", "property": "orbital make-up of the electronic states", "method": {"name": "r²SCAN, with Löwdin's projections of the states", "program": "our DFT code", "known_error": "In our tests on 61 crystals, our DFT code and VASP agreed within 0.05 eV on a centre and 1 point on a share nine times in ten, but another choice of orbitals often changes a share by 10 to 60% of itself, and typically moves a centre by 0.1 eV, or by 0.3 for an early metal's d and 0.7 for a metal's p."}, "notes": ["Our DFT code projects the states on free atoms' orbitals, made orthogonal by Löwdin's method, and our own script averages over energy, so counts and shares are approximate.", "A shell's centre is the mean energy of the middle 80% of its filled states, over all its element's atoms, and its marks are the means around their 10% and 90% points. Its count includes its share of the bonds, so a formally empty shell has one too.", "Energies are from the Fermi level, and states are counted down to −17 eV. A shell may have gaps between its marks, so its centre is a mean and needn't be a level. Weight in a distant band can pull a mark far out, and the centre too.", "Densities of states are of both spins, and are converged to about 5%, except beside narrow peaks and in dips. Those at the Fermi level are averaged over about 0.1 eV, so beside a steep edge they take in its tail.", "The rest of the states lies in shells that aren't named, such as most elements' outer s, or in no orbital, as between the atoms. Most metals' empty p shells aren't projected on, so their neighbours' counts and shares take in part of that weight.", "These states are calculated without spin–orbit coupling, which would split Hf 5d."], "values": {"filled_shells": {"Hf 5d": {"electrons_per_atom": 3.2, "centre_eV": -2.57, "lower_mark_eV": -7.8, "upper_mark_eV": -0.6}, "Al 3p": {"electrons_per_atom": 2.1, "centre_eV": -4.28, "lower_mark_eV": -9.5, "upper_mark_eV": -0.9}, "Ge 4s": {"electrons_per_atom": 1.3, "centre_eV": -8.73, "lower_mark_eV": -11.4, "upper_mark_eV": -3.9}, "Ge 4p": {"electrons_per_atom": 2.8, "centre_eV": -3.17, "lower_mark_eV": -7.6, "upper_mark_eV": -1.0}}, "states_at_the_fermi_level_per_eV_per_atom": 0.27, "mean_states_per_eV_per_atom_in_ranges_from_the_fermi_level": {"−1.5 to 0 eV": 0.49, "−0.3 to 0 eV": 0.24, "0 to 0.3 eV": 0.24, "0 to 1.5 eV": 0.31}, "shares_at_the_fermi_level_percent": {"Ge 4p": 51, "Hf 5d": 37, "Al 3p": 5, "Ge 4s": 4, "the rest": 3}, "states_at_the_fermi_level_per_eV_per_atom_of_its_element": {"Hf 5d": 0.35, "Al 3p": 0.089, "Ge 4s": 0.018, "Ge 4p": 0.24}}, "structure": {"cell": {"a": 3.749, "c": 9.271}, "sites": [["Hf", "2g", 0, 0.5, 0.2671], ["Al", "1a", 0, 0, 0], ["Ge", "1c", 0.5, 0.5, 0.5], ["Ge", "1d", 0, 0, 0.5], ["Ge", "2g", 0, 0.5, 0.8211]], "relaxed_in": "r²SCAN", "starting_structure": "a calculated one from the Alexandria database"}, "ground_state": {"method": "r²SCAN", "program": "our DFT code", "energy_above_hull_meV_per_atom": 87, "magnetic_order": "none"}, "notes_on_the_results": {"notes": ["Within 1.5 eV of the Fermi level the density of states, per eV and atom and averaged over about 0.1 eV, is highest (0.77) at −1.45 eV. Within 1.5 eV of the Fermi level it is lowest (0.098) at +0.65 eV."]}, "run_times": {"this_property": ["Our DFT code, r²SCAN single point with density of states (7 atoms, 400 k-points, 2,268-point k-mesh for the density of states): 2.2 min on 4 vCPUs (Intel Xeon)."]}}